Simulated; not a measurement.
{"formula": "RhInSn", "space_group": "F-43m", "property": "Bader charges", "method": {"name": "r²SCAN, with Bader's analysis of the density", "program": "our DFT code", "known_error": "In our tests on over 100 crystals, our DFT code's and VASP's mean charges of an element differed by 0.01 e in the median, and by about 0.3 e at most, in perchlorates, where our DFT code's match a calculation with all the electrons."}, "notes": ["A Bader charge is not an oxidation state: in a salt it's usually smaller, and in an alloy it also counts how the atoms share the space.", "Our own script averages the atoms' charges, and gives any maximum of the density on a bond between two like atoms of a non-metal or metalloid to those atoms.", "Electrons between the atoms, as in an electride, count as an atom's unless the density has a maximum there.", "The values leave out spin–orbit coupling."], "values": {"mean_charges_e": {"Rh": -1.02, "In": 0.59, "Sn": 0.43}, "mean_basin_volumes_Å3": {"Rh": 21.4, "In": 19.4, "Sn": 22.1}}, "structure": {"cell": {"a": 6.317}, "sites": [["Rh", "4a", 0, 0, 0], ["In", "4c", 0.25, 0.25, 0.25], ["Sn", "4d", 0.75, 0.75, 0.75]], "relaxed_in": "r²SCAN", "starting_structure": "a calculated one from the Open Quantum Materials Database"}, "ground_state": {"method": "r²SCAN", "program": "our DFT code", "energy_above_hull_meV_per_atom": 50, "magnetic_order": "none"}, "run_times": {"this_property": ["Our DFT code, r²SCAN single point with Bader charges (3 atoms, 15×15×15 k-mesh): 11 s on 4 vCPUs (AMD EPYC)."]}}